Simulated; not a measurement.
{"formula": "Ti3Zn5", "space_group": "I4/mmm", "property": "orbital make-up of the electronic states", "method": {"name": "r²SCAN, with Löwdin's projections of the states", "program": "our DFT code", "known_error": "In our tests on 61 crystals, our DFT code and VASP agreed within 0.05 eV on a centre and 1 point on a share nine times in ten, but another choice of orbitals often changes a share by 10 to 60% of itself, and typically moves a centre by 0.1 eV, or by 0.3 for an early metal's d and 0.7 for a metal's p."}, "notes": ["Our DFT code projects the states on free atoms' orbitals, made orthogonal by Löwdin's method, and our own script averages over energy, so counts and shares are approximate.", "A shell's centre is the mean energy of the middle 80% of its filled states, over all its element's atoms, and its marks are the means around their 10% and 90% points. Its count includes its share of the bonds, so a formally empty shell has one too.", "In our tests against measurement (in arXiv:1505.05245 and arXiv:2007.11150), r²SCAN put the d states of Zn and Cd 1.6 to 3.2 eV too high.", "Energies are from the Fermi level, and states are counted down to −17 eV. A shell may have gaps between its marks, so its centre is a mean and needn't be a level. Weight in a distant band can pull a mark far out, and the centre too.", "Densities of states are of both spins, and are converged to about 5%, except beside narrow peaks and in dips. Those at the Fermi level are averaged over about 0.1 eV, so beside a steep edge they take in its tail.", "The rest of the states lies in shells that aren't named, such as most elements' outer s, or in no orbital, as between the atoms. Most metals' empty p shells aren't projected on, so their neighbours' counts and shares take in part of that weight.", "The remaining notes are on the crystal's structure and ground state.", "r²SCAN can give a metal moments that are too large, or that the real one lacks, and can choose the wrong order."], "values": {"filled_shells": {"Ti 3d": {"electrons_per_atom": 3.3, "centre_eV": -1.59, "lower_mark_eV": -4.7, "upper_mark_eV": -0.3}, "Zn 3d": {"electrons_per_atom": 9.9, "centre_eV": -7.51, "lower_mark_eV": -8.0, "upper_mark_eV": -7.1}}, "states_at_the_fermi_level_per_eV_per_atom": 0.4, "mean_states_per_eV_per_atom_in_ranges_from_the_fermi_level": {"−1.5 to 0 eV": 0.63, "−0.3 to 0 eV": 0.51, "0 to 0.3 eV": 0.46, "0 to 1.5 eV": 0.75}, "shares_at_the_fermi_level_percent": {"Ti 3d": 79, "Zn 3d": 2, "the rest": 19}, "states_at_the_fermi_level_per_eV_per_atom_of_its_element": {"Ti 3d": 0.83, "Zn 3d": 0.012}}, "structure": {"cell": {"a": 4.07, "c": 14.487}, "sites": [["Ti", "2a", 0, 0, 0], ["Ti", "4e", 0, 0, 0.2491], ["Zn", "2b", 0, 0, 0.5], ["Zn", "8g", 0, 0.5, 0.1209]], "relaxed_in": "r²SCAN", "starting_structure": "a calculated one from the Alexandria database"}, "ground_state": {"method": "r²SCAN", "program": "our DFT code", "energy_above_hull_meV_per_atom": 79, "magnetic_order": "ferrimagnetic"}, "notes_on_the_results": {"notes": ["Within 1.5 eV of the Fermi level the density of states, per eV and atom and averaged over about 0.1 eV, is highest (0.91) at +1.15 eV. Within 1.5 eV of the Fermi level it is lowest (0.39) at +0.05 eV."]}, "run_times": {"this_property": ["Our DFT code, r²SCAN single point with density of states (8 atoms, 9×9×9 k-mesh, 17×17×17 k-mesh for the density of states, spin-polarised): 41 s on 16 vCPUs (AMD EPYC)."]}}